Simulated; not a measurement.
{"formula": "CaYMo2O8", "space_group": "I-4", "property": "phonon spectrum", "method": {"name": "harmonic phonons by finite displacements in r²SCAN+U", "program": "The DFT code for the forces and phonopy 4.13 for the interpolation, with our own scripts for the force constants and sums", "known_error": "In our tests of r²SCAN on magnetic insulators, mostly with a U, the highest optical frequency at Γ, without any longitudinal shift, was typically 1% from the measured one and at worst 35% (17 crystals), and the entropy, which lacks the spins' part, up to 22% too low (4)."}, "notes": ["The force constants are from frozen waves at 8 distinct wavevectors, on a superlattice that is at least 10 Å across.", "Its magnetic state has less symmetry than its space group, as has any distortion that comes with it, which can split modes, and where it makes two kinds of one named point, the softer is listed.", "The LO–TO splitting is from Born charges and ε∞ found by perturbation theory with PBEsol+U, on the crystal as relaxed in PBEsol+U, with a U of 4.38 eV on Mo, so the longitudinal modes and the highest frequency are less sure than the rest.", "The optical frequencies at Γ are without the shift of the longitudinal modes.", "The sums over the modes are given whether or not the crystal survives to each temperature, and leave out anharmonicity, thermal expansion and the spins' part.", "An instability between the calculated wavevectors could be missed, as could a weak one to a uniform strain.", "The Debye temperature is that of a Debye spectrum with the same mean frequency, and can lie far from the usual one, which rests on the sound waves.", "Wavevectors q are in the reciprocal axes of the conventional cell.", "The remaining notes are on the crystal's structure and ground state.", "The gap in r²SCAN+U may be too narrow, but a U on Mo or W can also open a gap in a crystal that is really a metal.", "r²SCAN+U can choose the wrong magnetic order, or give one to a crystal that really has none.", "A U can give moments to a compound with one d electron that really has none, as it does the metal SrVO₃, and VO₂, whose ions really pair."], "caution": "Some of these results are doubtful; see the notes after them.", "structure": {"cell": {"a": 5.195, "c": 11.231}, "sites": [["Ca", "2a", 0, 0, 0], ["Y", "2c", 0, 0.5, 0.25], ["Mo", "2b", 0, 0, 0.5], ["Mo", "2d", 0, 0.5, 0.75], ["O", "8g", 0.1589, 0.2414, 0.4148], ["O", "8g", 0.1729, 0.7568, 0.8311]], "relaxed_in": "r²SCAN+U (U = 2.7 eV on Mo)", "starting_structure": "a calculated one from the Alexandria database"}, "values": {"has_imaginary_modes": false, "highest_frequency_cm-1": 893, "optical_frequencies_at_gamma_cm-1": [96, 133, 145, 145, 153, 153, 192, 192, 218, 220, 221, 225, 225, 268, 311, 311, 329, 329, 336, 336, 401, 401, 408, 431, 473, 642, 685, 685, 785, 785, 797, 808, 881], "highest_longitudinal_frequency_at_gamma_cm-1": 892, "frequencies_at_zone_boundary_cm-1": {"q = (1/2, 0, 1/2)": [43, 79, 119, 128, 142, 146, 154, 159, 172, 179, 201, 208, 217, 222, 226, 241, 272, 288, 298, 330, 357, 362, 367, 398, 414, 418, 423, 437, 646, 691, 710, 776, 804, 813, 873, 881], "q = (0, 0, 1)": [64, 64, 80, 91, 104, 104, 155, 155, 156, 193, 193, 201, 211, 211, 231, 245, 269, 269, 307, 340, 377, 377, 389, 392, 400, 400, 442, 451, 685, 685, 718, 788, 788, 798, 868, 877], "q = (1/2, 1/2, 0)": [96, 101, 114, 122, 125, 130, 148, 164, 165, 183, 190, 197, 211, 217, 229, 247, 286, 301, 312, 339, 343, 361, 375, 378, 400, 402, 423, 441, 664, 698, 715, 760, 806, 829, 846, 880]}, "dispersion_cm-1": {"(ζ, 0, 0)": {"ζ = 0": [0, 0, 0, 96, 133, 145, 145, 153, 183, 192, 194, 218, 220, 221, 225, 250, 268, 311, 316, 329, 329, 336, 377, 401, 402, 408, 431, 473, 642, 685, 732, 785, 797, 808, 881, 892], "ζ = 1/2*": [39, 83, 112, 128, 137, 142, 158, 161, 173, 186, 199, 206, 215, 222, 230, 245, 257, 288, 301, 339, 353, 362, 378, 399, 409, 410, 424, 438, 646, 690, 712, 781, 790, 823, 872, 882], "ζ = 1": [64, 64, 80, 91, 104, 104, 155, 155, 156, 193, 193, 201, 211, 211, 231, 245, 269, 269, 307, 340, 377, 377, 389, 392, 400, 400, 442, 451, 685, 685, 718, 788, 788, 798, 868, 877]}, "(ζ, ζ, 0)": {"ζ = 0": [0, 0, 0, 96, 133, 145, 145, 153, 170, 192, 195, 218, 220, 221, 225, 250, 268, 311, 316, 329, 329, 336, 384, 401, 404, 408, 431, 473, 642, 685, 732, 785, 797, 808, 881, 884], "ζ = 1/4*": [61, 68, 97, 122, 137, 145, 155, 156, 171, 179, 193, 209, 221, 232, 238, 249, 253, 301, 308, 327, 339, 345, 388, 396, 404, 410, 414, 453, 654, 697, 715, 775, 794, 819, 873, 881], "ζ = 1/2": [96, 101, 114, 122, 125, 130, 148, 164, 165, 183, 190, 197, 211, 217, 229, 247, 286, 301, 312, 339, 343, 361, 375, 378, 400, 402, 423, 441, 664, 698, 715, 760, 806, 829, 846, 880]}, "(0, 0, ζ)": {"ζ = 0": [0, 0, 0, 99, 140, 145, 145, 153, 153, 192, 192, 218, 220, 225, 225, 267, 302, 311, 311, 329, 333, 336, 336, 401, 401, 411, 460, 474, 685, 685, 704, 785, 785, 797, 863, 884], "ζ = 1/2*": [39, 39, 65, 97, 124, 125, 135, 158, 159, 189, 190, 209, 222, 223, 232, 257, 280, 281, 303, 337, 353, 364, 364, 400, 401, 406, 453, 463, 685, 685, 711, 787, 787, 797, 866, 881], "ζ = 1": [64, 64, 80, 91, 104, 104, 155, 155, 156, 193, 193, 201, 211, 211, 231, 245, 269, 269, 307, 340, 377, 377, 389, 392, 400, 400, 442, 451, 685, 685, 718, 788, 788, 798, 868, 877]}}, "density_of_states": {"bin_width_cm-1": 50, "percent_of_modes": [1, 5, 12, 12, 14, 6, 8, 9, 11, 1, 0, 0, 1, 5, 3, 4, 5, 5]}, "mean_frequency_cm-1": 366, "mean_frequency_by_element_cm-1": {"Ca": 213, "Y": 176, "Mo": 261, "O": 435}, "debye_temperature_of_the_mean_frequency_K": 702, "widest_gap_cm-1": 168, "branch_groups": [{"branches": 28, "range_cm-1": [0, 474], "kinetic_energy_percent": {"O": 61, "Mo": 18, "Ca": 11, "Y": 11}}, {"branches": 3, "range_cm-1": [642, 734], "kinetic_energy_percent": {"O": 83, "Mo": 17}}, {"branches": 3, "range_cm-1": [759, 833], "kinetic_energy_percent": {"O": 87, "Mo": 13}}, {"branches": 2, "range_cm-1": [842, 893], "kinetic_energy_percent": {"O": 90}}], "zero_point_energy_meV_per_atom": 68.0, "vibrational_free_energy_meV_per_atom": {"50 K": 68, "100 K": 66, "200 K": 56, "298 K": 39, "600 K": -50, "1000 K": -222}, "vibrational_entropy_J_per_K_mol_atoms": {"50 K": 1.4, "100 K": 5.2, "200 K": 13.5, "298 K": 20.3, "600 K": 35.1, "1000 K": 47.2}, "isochoric_heat_capacity_J_per_K_mol_atoms": {"50 K": 3.0, "100 K": 8.5, "200 K": 15.3, "298 K": 18.9, "600 K": 22.9, "1000 K": 24.2}, "isochoric_specific_heat_at_298_K_J_per_g_K": 0.505, "mean_on_site_force_constant_N_per_m": {"Ca": 117, "Y": 197, "Mo": 735, "O": 232}, "rms_displacement_along_one_axis_at_298_K_Å": null, "rms_displacement_along_one_axis_at_0_K_Å": null, "rms_displacement_by_axis_at_298_K_Å": null}, "ground_state": {"method": "r²SCAN+U", "program": "dft", "energy_above_hull_meV_per_atom": 28, "magnetic_order": "antiferromagnetic"}, "notes_on_the_results": {"notes": ["No mode is imaginary at the wavevectors that were calculated. Between them the interpolation dips to 6i cm⁻¹ in a few modes, which is probably its own error.", "The zone's boundary is listed only where a wave doubles the cell. The softest mode there has 55% of its kinetic energy on Mo, 28% on O and 13% on Y.", "The displacements are unsettled and may be far off, and the sums at 50 to 200 K are less sure than the rest, since they rest on the longest waves, which the interpolation makes too soft.", "The forces are those of its calculated antiferromagnetic order at 0 K.", "The dispersion's lines are in the reciprocal axes of the conventional cell, and run from Γ up to the wave that doubles the primitive cell. A point with * is interpolated, which is least sure for the lowest branches, and can make a real mode imaginary. At ζ = 0 the longitudinal modes have their shift for that direction. The moments make some equivalent directions unlike. Each line is only one of those, and its indices don't say which. Here the interpolation may well make the lowest modes too soft."]}, "run_times": {"this_property": ["r²SCAN+U single point, 325 runs (spin-polarised): from 31 s (24 atoms, 108 k-points) to 2.4 min (48 atoms, 54 k-points) on 16 vCPUs, summing to 7.1 h.", "PBEsol+U single point, 3 runs (24 atoms, spin-polarised): from 12 s (40 k-points) to 58 s (140 k-points) on 16 vCPUs (AMD EPYC), summing to 87 s.", "PBEsol+U single point, 2 runs (24 atoms, 24 k-points, spin-polarised, light settings): 18 to 21 s each on 4 vCPUs (AMD EPYC).", "PBEsol+U search for the lowest filling of the orbitals, 2 runs (24 atoms, 12 k-points, spin-polarised, light settings): 16 to 88 s each on 4 vCPUs (AMD EPYC).", "PBEsol+U relaxation, 2 runs (24 atoms, spin-polarised): 28 s (72 k-points, 2 steps) and 54 s (40 k-points, 14 steps) on 16 vCPUs (AMD EPYC).", "PBEsol+U single point with band energies, 3 runs (24 atoms, 140 k-points, spin-polarised): from 46 s (bands at 30 k-points) to 70 s (bands at 131 k-points) on 16 vCPUs (AMD EPYC), summing to 2.8 min.", "PBEsol+U DFPT permittivity and Born charges with their ground state (24 atoms, 90 k-points, further k-points of its own for the field's response, spin-polarised): 2.9 min on 16 vCPUs (AMD EPYC).", "phonopy, phonon spectrum and thermal properties from given force constants (12 atoms): 7 s on 4 vCPUs (AMD EPYC).", "phonopy, phonon density of states from given force constants (12 atoms): 5 s on 4 vCPUs (AMD EPYC).", "phonopy, phonon dispersion from given force constants (12 atoms): 2 s on 4 vCPUs (AMD EPYC).", "Together these used 116 vCPU-hours."]}}